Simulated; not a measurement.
{"formula": "CsCN5", "space_group": "P2_1/c", "property": "lattice thermal conductivity", "of": {"temperature_K": 300}, "method": {"name": "the phonons' Boltzmann equation with three-phonon, four-phonon and isotope scattering, and wave-like tunnelling between branches, on forces from r²SCAN", "program": "The DFT code, phono3py 4.13 and FourPhonon 1.3, with our own scripts for the force constants", "known_error": "In our tests near 300 K, some in PBEsol, crystals that were too anharmonic for this method or had imaginary modes came out at 0.3 to 4 times the measured value."}, "notes": ["An element's sites are numbered in the order in which the structure lists them.", "Wavevectors q are in the reciprocal axes of the conventional cell.", "The remaining notes are on the crystal's structure and ground state.", "The gap in r²SCAN is typically 20 to 30% too narrow, by our tests."], "caution": "Some of these results are doubtful; see the notes after them.", "values": {"conductivity_W_per_m_K": null}, "structure": {"cell": {"a": 4.438, "b": 8.737, "c": 11.881, "beta": 93.81}, "sites": [["Cs", "4e", 0.0886, 0.0276, 0.1909], ["C", "4e", 0.2729, 0.6432, 0.0158], ["N", "4e", 0.0575, 0.5455, 0.9661], ["N", "4e", 0.3803, 0.6496, 0.1242], ["N", "4e", 0.3971, 0.1823, 0.9769], ["N", "4e", 0.4075, 0.7466, 0.952], ["N", "4e", 0.413, 0.2405, 0.8739]], "relaxed_in": "r²SCAN", "starting_structure": "a measured one from the Crystallography Open Database"}, "ground_state": {"method": "r²SCAN", "program": "dft", "energy_above_hull_meV_per_atom": 244, "magnetic_order": "none"}, "notes_on_the_results": {"notes": ["The conductivity isn't settled, since the calculation gives its phonons a mean width of 16.2% of their frequencies, counting none as over 100%, which is too wide for the method, whose limit is 8%. That width may be the method's error, since the crystal has stiff bonds, with phonons up to 1492 cm⁻¹, and where such bonds swing, as in a molecular ion, this method can overstate four-phonon scattering. Without four-phonon scattering, whose calculated rates are unsure once they are so high, the mean width would be 3.4%. The fitted force constants give no imaginary phonon.", "The solution itself came to 0.59 W/(m K), as a mean over directions. That and the figures below may be far off, and count as no values. In our tests, crystals that were too anharmonic mostly came out at 0.4 to 0.9 times their measured conductivities, but CuI at 4 times. The force constants were fitted to the forces in 70 randomly displaced supercells, with Born charges found by perturbation theory with r²SCAN.", "By direction, the solution came to 0.64 W/(m K) along a, 0.57 along b and 0.55 along c, and its principal values are 0.53, 0.57 and 0.67. The lowest lies 24° from c.", "The heat capacity is 1.39 MJ/(m³ K). In displacements as large as classical thermal motion's, the cubic forces are 10% of the harmonic ones. The strongest bonds set that figure, which says little of a loosely held atom. Over all the modes, most of which carry little heat, the phonons' widths are on average 16.2% of their frequencies, and would be 3.4% without four-phonon scattering. Four-phonon collisions make 42% of the scattering of those that carry the heat.", "Half of the heat is carried by phonons below 28 cm⁻¹, and nine tenths below 64, in a spectrum that reaches 1492 and whose widest gap runs from 572 to 742. Half is carried by free paths of over 4.3 nm, in modes that hold 1.1% of the heat capacity. Half is carried by phonons that are faster than 1.3 km/s, and half by those that live longer than 3.1 ps. These medians follow whichever modes still carry the heat, so more scattering can raise them.", "By frequency, in steps of 20 cm⁻¹ from zero, the shares of the heat are 24, 46, 18, 6, 2 and 2%, with 3% above 120. By branch, counted from the lowest at each wavevector, the first 6 carry 34, 16, 16, 4, 4 and 4%, and the other 78 together 21%.", "These are the 8 modes with the largest shares of the heat on this mesh of 165 wavevectors, each with its number of equivalent wavevectors, its frequency, speed and lifetime, and their joint share: branch 3 at q = (1/11, 0, 0), ×2, 21 cm⁻¹, 3.0 km/s, 11 ps, 6.4%; branch 1 at q = (1/11, 1/5, 0), ×4, 10 cm⁻¹, 1.2 km/s, 33 ps, 6.3%; branch 1 at q = (1/11, 0, 0), ×2, 11 cm⁻¹, 1.8 km/s, 14 ps, 3.2%; branch 1 at q = (0, 1/5, 0), ×2, 12 cm⁻¹, 1.5 km/s, 18 ps, 3.0%; branch 1 at q = (2/11, 1/5, 0), ×4, 22 cm⁻¹, 2.1 km/s, 6.0 ps, 3.0%; branch 3 at q = (1/11, 1/5, 0), ×4, 33 cm⁻¹, 2.6 km/s, 3.3 ps, 2.9%; branch 3 at q = (0, 1/5, 0), ×2, 22 cm⁻¹, 2.7 km/s, 3.9 ps, 2.2%; branch 2 at q = (1/11, 1/5, 0), ×4, 16 cm⁻¹, 1.7 km/s, 5.4 ps, 2.0%. The modes nearest Γ also stand for the longer waves that the mesh misses, so their shares, and those of the lowest frequencies, depend on the mesh. The four-phonon rates are sampled at random, so the lifetime and share of a mode that is scattered mostly that way can be far off.", "It would be 47% higher without four-phonon scattering, the same with one isotope of each element, and 1% lower by relaxation times, which treat every collision as resisting the flow. Tunnelling between modes gives 58% of it, or 0.34 W/(m K), which is left out of the shares of the heat above. Our own correction for the longest sound waves, which phono3py's mesh samples poorly, gives 6% of the conductivity. In grains of 100 nm, whose walls scatter every phonon, it is 0.57 W/(m K), or 97% as much. That includes 0.34 W/(m K) of tunnelling, which was calculated again with the walls' scattering added to the modes' widths. Of the heat in those grains, tunnelling aside, half is carried below 31 cm⁻¹ and nine tenths below 68, and the lowest three branches carry 63%. With tunnelling, the conductivity within such a grain is 0.61 W/(m K) along a, 0.54 along b and 0.54 along c. Tunnelling isn't calculated again for the mean values without four-phonon scattering and with one isotope of each element, but is held at 0.34 W/(m K).", "By the fitted force constants, the lowest optical mode at Γ is 37 cm⁻¹, moving the atoms mostly along b, with 57% of its kinetic energy on N (19% on N4 and 14% on N3) and 33% on Cs; and the lowest mode of the waves that double the cell, at q = (0, 0, 1/2), is 17 cm⁻¹, with 65% of its kinetic energy on Cs and 31% on N. Under 40 cm⁻¹ the fit can be off by tens of cm⁻¹, and can hide a weak instability. A mode can be low because its atoms are heavy, so these shares needn't show which atom is held most loosely.", "At 300 K its phonons are strongly damped. Heat then also shifts their frequencies, which is left out, and can change the value by a third or more. The widths and the four-phonon share may be too high, and the conductivity too low, since the crystal has stiff bonds, with phonons up to 1492 cm⁻¹, and where such bonds swing, as in a molecular ion, this method can overstate four-phonon scattering.", "A separate calculation of its harmonic spectrum, by frozen waves, found no imaginary mode at its own wavevectors."]}, "run_times": {"this_property": ["Drawing of randomly displaced supercells: 2 s on 4 vCPUs (AMD EPYC).", "r²SCAN single point, 66 runs: from 7 s (84 atoms, 3 k-points) to 24 s (140 atoms, 6 k-points) on 16 vCPUs, summing to 13 min.", "r²SCAN single point, 8 runs (84 atoms, 2 k-points): 17 to 21 s each on 4 vCPUs (AMD EPYC), summing to 2.5 min.", "r²SCAN DFPT permittivity and Born charges with their ground state (28 atoms, 36 k-points, further k-points of its own for the field's response): 19 s on 16 vCPUs (AMD EPYC).", "phono3py and FourPhonon, phonon Boltzmann transport with three-phonon scattering and randomly sampled four-phonon processes, after a fit of force constants to given forces (28 atoms, 165 three-phonon q-points): 8.4 min on 16 vCPUs (AMD EPYC).", "Together these used 6.0 vCPU-hours."]}}